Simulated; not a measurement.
{"formula": "MnCl2·2H2O", "space_group": "C2/m", "property": "Bader charges", "method": {"name": "r²SCAN+U+rVV10 (U = 1.7 eV on Mn), with Bader's analysis of the density", "program": "our DFT code", "known_error": "In our tests on over 100 crystals, our DFT code's and VASP's mean charges of an element differed by 0.01 e in the median, and by about 0.3 e at most, in perchlorates, where our DFT code's match a calculation with all the electrons."}, "notes": ["A Bader charge is not an oxidation state: in a salt it's usually smaller, and in an alloy it also counts how the atoms share the space.", "Our own script averages the atoms' charges, and gives any maximum of the density on a bond between two like atoms of a non-metal or metalloid to those atoms.", "The remaining notes are on the crystal's structure and ground state.", "In our tests on oxides of divalent Mn or Ni, the gap in r²SCAN with a U was mostly too narrow, by up to 1.8 eV.", "r²SCAN+U+rVV10 can choose the wrong magnetic order, or give one to a crystal that really has none."], "values": {"mean_charges_e": {"Mn": 1.53, "O": -1.26, "H": 0.62, "Cl": -0.75}, "mean_basin_volumes_Å3": {"Mn": 10.7, "O": 17.9, "H": 2.1, "Cl": 29.5}}, "structure": {"cell": {"a": 7.232, "b": 8.659, "c": 3.666, "beta": 97.5}, "sites": [["Mn", "2a", 0, 0, 0], ["O", "4g", 0, 0.2457, 0], ["H", "8j", 0.0825, 0.3126, 0.1608], ["Cl", "4i", 0.2478, 0, 0.5517]], "relaxed_in": "r²SCAN+U+rVV10 (U = 1.7 eV on Mn)", "starting_structure": "a measured one from the Crystallography Open Database"}, "ground_state": {"method": "r²SCAN+U+rVV10", "program": "our DFT code", "energy_above_hull_meV_per_atom": 0, "magnetic_order": "antiferromagnetic"}, "run_times": {"this_property": ["Our DFT code, r²SCAN+U+rVV10 single point with Bader charges (18 atoms, 192 k-points, spin-polarised): 17 s on 16 vCPUs (AMD EPYC)."]}}